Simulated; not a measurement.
{"formula": "Sr2TiO4", "space_group": "I4/mmm", "property": "the optical frequencies, with the atoms that move in each", "method": {"name": "lattice dynamics at Γ, starting from the crystal as relaxed in LDA", "program": "our DFT code", "run_in": "LDA", "as_run": ["Our DFT code calculated the vibrations at Γ by perturbation theory in LDA, for the relaxed crystal."], "in_general": "The harmonic frequencies at the zone centre of the primitive cell are calculated in the ground state's own method and magnetic order, for a metal or an insulator. They leave out the longitudinal shift, anharmonicity and the rest of the zone, so they can't show that a crystal is stable. Against 15 or more crystals' measurements, r²SCAN's and HSE06's highest frequency was typically 2 or 3% off, more if soft. Our DFT code gives the force constants, or VASP the forces on displaced atoms, from which our own scripts take them. The scripts impose the crystal's symmetry and the acoustic sum rule, and find the modes."}, "notes": ["Our DFT code calculated the vibrations at Γ by perturbation theory in LDA, for the relaxed crystal."], "values": {"lowest_optical_vibration_at_Γ_in_cm⁻¹": 119, "highest_vibration_at_Γ_without_the_longitudinal_shift_in_cm⁻¹": 575}, "structure": {"cell": {"a": 3.831, "c": 12.365}, "sites": [["Sr", "4e", 0, 0, 0.3548], ["Ti", "2a", 0, 0, 0], ["O", "4c", 0, 0.5, 0], ["O", "4e", 0, 0, 0.159]], "relaxed_in": "LDA", "starting_structure": "a measured one from the Crystallography Open Database"}, "notes_on_the_results": {"notes": ["Optical vibrations at Γ in cm⁻¹, each with the element that has the largest share of its kinetic energy: 119 (×2, 99% Sr), 137 (×2, 77% O), 201 (×2, 81% Ti), 211 (100% Sr), 224 (39% O), 231 (×2, 97% O), 271 (×2, 99% O), 304 (100% O), 364 (57% Ti), 490 (96% O), 574 (×2, 99% O), 575 (100% O). In a polar crystal these are the transverse frequencies.", "Each element's frequency in cm⁻¹, if one of its atoms moved in every primitive cell, all in step, with the other atoms held, as a root mean square over sites and directions: Sr 140, Ti 238 and O 373. That leaves out the forces between an atom and its own copies, the nearest 3.8 Å away, so an atom that moved alone could be far faster. The root mean square of all the frequencies at Γ, with the three acoustic ones as zero, is 305 cm⁻¹."]}, "run_times": {"this_calculation": ["Our DFT code, LDA DFPT Γ-point phonons with their ground state (7 atoms, 147 k-points): 63 s on 4 vCPUs (Intel Xeon)."]}}